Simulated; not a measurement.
{"formula": "CsCu2CoBr8", "space_group": "P-1", "property": "band gap", "method": {"name": "HSE06, without phonons or spin–orbit coupling", "program": "dft", "known_error": "In our tests HSE06 and r²SCAN disagreed on which magnets are half-metals, as on Co₂MnSi and Co₂FeSi, and we have no test of one spin's gap against measurement."}, "notes": ["HSE06 exaggerates a metal's splitting of the spins, and can make a half-metal of one that really has no such gap, or no moments.", "The calculation keeps the crystal's symmetry, so it could miss a gap that needs orbitals or charges to order, or atoms to pair.", "The remaining notes are on the crystal's structure and ground state.", "The crystal's structure is within 0.1 Å of space group C2/m.", "r²SCAN binds monovalent Cu in halides too weakly against divalent Cu and the metal, by 0.3 to 0.5 eV for each Cu atom in our tests against measurement. So it makes the real CuCl, CuBr and CuI unstable, and halides with less Cu too stable.", "r²SCAN+U+rVV10 can choose the wrong magnetic order, or give one to a crystal that really has none.", "With a U, an order of the d orbitals can distort a crystal far more than it really does."], "caution": "The crystal's structure or ground state is in some doubt; see the notes after the results.", "values": {"band_gap_eV": 0.0, "gap_of_one_spin_eV": 3.32, "sizes_of_the_largest_moments_within_atomic_spheres_μB": {"Co": 2.59, "Cu": 0.59, "Br": 0.13}}, "structure": {"cell": {"a": 6.215, "b": 6.246, "c": 10.266, "alpha": 85.33, "beta": 85.2, "gamma": 69.72}, "sites": [["Cs", "1a", 0, 0, 0], ["Cu", "2i", 0.3687, 0.3683, 0.2994], ["Co", "1b", 0, 0, 0.5], ["Br", "2i", 0.2206, 0.7434, 0.6887], ["Br", "2i", 0.2477, 0.2485, 0.5044], ["Br", "2i", 0.2533, 0.7775, 0.3111], ["Br", "2i", 0.3351, 0.333, 0.0811]], "relaxed_in": "r²SCAN+U+rVV10 (U = 2.3 eV on Co)", "starting_structure": "a calculated one from the Alexandria database"}, "ground_state": {"method": "r²SCAN+U+rVV10", "program": "dft", "energy_above_hull_meV_per_atom": 124, "band_gap_eV": 0.0, "magnetic_order": "ferrimagnetic", "kind_of_order_is_decided_in_this_method": false}, "notes_on_the_results": {"notes": ["It is a half-metal in HSE06: the minority spin has a gap of 3.32 eV, with the Fermi level about 0.2 eV above the gap's lower edge.", "In r²SCAN+U+rVV10 it isn't a half-metal.", "The remaining notes are on the crystal's structure and ground state.", "The crystal's relaxation began in space group C2/m with 12 atoms in the primitive cell, and didn't keep that symmetry.", "The magnetic order is undecided, since the lowest states are too close to rank with confidence.", "The crystal comes out as a metal with its U, which suits insulators: a U favours moments, and an order of charges or orbitals that would open a gap can be missed."]}, "run_times": {"this_property": ["HSE06 single point with band energies, 2 runs (12 atoms, 48 k-points, bands at 14 k-points, spin-polarised): 47 s to 2.0 min each on 32 vCPUs.", "PBEsol+U single point, 2 runs (12 atoms, 8 k-points, spin-polarised): 7 to 12 s each on 4 vCPUs (Intel Xeon).", "PBEsol+U search for the lowest filling of the orbitals (12 atoms, 8 k-points, spin-polarised, light settings): 57 s on 4 vCPUs (Intel Xeon).", "Together these used 94 vCPU-minutes."]}}